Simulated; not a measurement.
{"material": "amorphous Ta₀.₇La₀.₃O₂.₂ on Si", "family": "amorphous insulators on silicon, germanium and other cubic channels", "design": {"channel": "Si", "host": "Ta", "guest": "La", "share": 0.3, "nitrogen": 0}, "what": "one periodic stack of amorphous Ta₀.₇La₀.₃O₂.₂ and Si(001), with two interfaces", "formula": "La10Ta24O91Si88", "method": "A stack is periodic, with two abrupt interfaces on Si(001), and has no native oxide, interlayer, hydrogen or fixed charge. The insulator has just enough extra anions to take the electrons of the faces' cut bonds. The insulator was melted and quenched between the faces by the learned potential PET-MAD, with every mass set to 25 u, under restraints that keep the channel whole, its back bonds free of anions, the anions apart and the film unpolarised. Then r²SCAN relaxed it for up to about eight steps at one k-point, with the channel's inner planes held, and lined up the two sides by the potentials at their atoms. The insulator's edges are medians over 6 cells of the glass alone, which PET-MAD quenched and r²SCAN relaxed. They are from PBE0 with 1/ε∞ of exact exchange, in one snapshot of PET-MAD's zero-point and 300 K vibrations. The channel's edges are HSE06's at r²SCAN's lattice, with the valence edge raised as spin–orbit coupling raises r²SCAN's. The code is our DFT code, but for the channel's lattice and spin–orbit shift and the glass's ε∞, which are VASP's.", "check_against_measurements": {"summary": "This method failed its check, against internal photoemission from one group on 12 channels and photoemission from seven groups on silicon. Between channels, a change in the insulator's conduction edge over the channel's valence edge was 0.68 eV off (root mean square), where 0.5 was allowed and predicting no change gives 0.70. A change of insulator was 0.69 eV off for electrons, against 0.64, and 0.87 for holes, against 0.92. Without silica, both were about twice as far off as predicting no change. Against internal photoemission, the conduction edges of insulators other than silica lay 0.5 eV too low on silicon, on average, and 0.5 eV too high on germanium. Barriers for holes were 0.7 eV too high on average, and Al₂O₃'s and HfO₂'s on silicon 0.9 to 2.3 eV too high. Nine of the alloy channels weren't compared, SiGe among them. The channel's gap, which the barrier for electrons subtracts, is unchecked, as are the density, the permittivity and the bonds.", "properties": {}}, "caveats": ["The potential feels no long-range field, and it sets where the ions near the interface end up, and so the interface's dipole. Melting eight pairs again in r²SCAN moved their mean barriers by up to 0.7 eV, and the standard errors leave that out.", "A stack has a gap if r²SCAN gives it over 0.3 eV at its one k-point. The others are averaged in, and the mean is unsound if they are the majority.", "By our own rule, a cell is partly crystallised if its cations' strongest Bragg peak is over half a perfect crystal's. Glassy ones have 0.15 to 0.4 of it, and some lie between.", "The hybrid's gaps of these glasses can miss those of real films by about 2 eV either way. Silica's is 9.9 eV against a measured 8.9 (Afanas'ev and Stesmans, 2000)."], "against_photoemission": "This very pair wasn't compared. In the check's Ta₂O₅ on Si, the barrier for holes is 0.53 eV above one group's measured value. This design may miss by another amount.", "this_stack": {"electron_barrier_ev": 1.226, "hole_barrier_ev": 3.381, "r2scan_gap_at_one_k_point_ev": 0.986}, "mean_of_all_stacks": {"electron_barrier_ev": 1.261, "hole_barrier_ev": 3.346, "percent_with_a_gap": 100.0}, "partly_crystallised": false, "strongest_bragg_peak_of_the_cations": 0.217, "mean_atom_of_the_channel_faces": {"bonds_to_insulator_anions": 2.062, "bonds_to_insulator_cations": 0.0, "bonds_along_the_face": 0.0, "share_with_under_four_bonds": 0.0}, "largest_force_left_ev_angstrom": 0.043, "quench_ps": 13.8, "structure_from_learned_potential": {"lattice_angstrom": [[10.88, 0.0, 0.0], [0.0, 10.88, 0.0], [0.0, 0.0, 31.682]], "sites_fractional": [["Si", 0.9742, 0.9828, 0.4279], ["Si", 0.2627, 0.2747, 0.435], ["Si", 0.9708, 0.4921, 0.4311], ["Si", 0.2659, 0.8113, 0.4458], ["Si", 0.4882, 0.9628, 0.4289], ["Si", 0.7718, 0.2791, 0.431], ["Si", 0.4662, 0.4795, 0.4237], ["Si", 0.7671, 0.783, 0.421], ["Si", 0.1218, 0.3809, 0.3901], ["Si", 0.3689, 0.119, 0.3931], ["Si", 0.1288, 0.8745, 0.3898], ["Si", 0.357, 0.6339, 0.3882], ["Si", 0.6221, 0.3737, 0.3869], ["Si", 0.8737, 0.1324, 0.3873], ["Si", 0.6238, 0.8808, 0.3796], ["Si", 0.8704, 0.6256, 0.385], ["Si", 0.0033, 0.2529, 0.3448], ["Si", 0.2485, 0.0011, 0.3454], ["Si", 0.0041, 0.7496, 0.3446], ["Si", 0.2479, 0.5009, 0.3443], ["Si", 0.4965, 0.2423, 0.346], ["Si", 0.7534, 0.0085, 0.3419], ["Si", 0.4947, 0.7431, 0.3433], ["Si", 0.7456, 0.499, 0.3431], ["Si", 0.125, 0.125, 0.3005], ["Si", 0.375, 0.375, 0.3005], ["Si", 0.125, 0.625, 0.3005], ["Si", 0.375, 0.875, 0.3005], ["Si", 0.625, 0.125, 0.3005], ["Si", 0.875, 0.375, 0.3005], ["Si", 0.625, 0.625, 0.3005], ["Si", 0.875, 0.875, 0.3005], ["Si", 0.0, 0.0, 0.2576], ["Si", 0.25, 0.25, 0.2576], ["Si", 0.0, 0.5, 0.2576], ["Si", 0.25, 0.75, 0.2576], ["Si", 0.5, 0.0, 0.2576], ["Si", 0.75, 0.25, 0.2576], ["Si", 0.5, 0.5, 0.2576], ["Si", 0.75, 0.75, 0.2576], ["Si", 0.125, 0.375, 0.2146], ["Si", 0.375, 0.125, 0.2146], ["Si", 0.125, 0.875, 0.2146], ["Si", 0.375, 0.625, 0.2146], ["Si", 0.625, 0.375, 0.2146], ["Si", 0.875, 0.125, 0.2146], ["Si", 0.625, 0.875, 0.2146], ["Si", 0.875, 0.625, 0.2146], ["Si", 0.0, 0.25, 0.1717], ["Si", 0.25, 0.0, 0.1717], ["Si", 0.0, 0.75, 0.1717], ["Si", 0.25, 0.5, 0.1717], ["Si", 0.5, 0.25, 0.1717], ["Si", 0.75, 0.0, 0.1717], ["Si", 0.5, 0.75, 0.1717], ["Si", 0.75, 0.5, 0.1717], ["Si", 0.125, 0.125, 0.1288], ["Si", 0.375, 0.375, 0.1288], ["Si", 0.125, 0.625, 0.1288], ["Si", 0.375, 0.875, 0.1288], ["Si", 0.625, 0.125, 0.1288], ["Si", 0.875, 0.375, 0.1288], ["Si", 0.625, 0.625, 0.1288], ["Si", 0.875, 0.875, 0.1288], ["Si", 0.0034, 0.9925, 0.0866], ["Si", 0.2524, 0.2505, 0.0851], ["Si", 0.9978, 0.4985, 0.0851], ["Si", 0.251, 0.7528, 0.0846], ["Si", 0.4986, 0.9984, 0.0844], ["Si", 0.753, 0.2482, 0.085], ["Si", 0.5006, 0.4976, 0.0862], ["Si", 0.7532, 0.7489, 0.0844], ["Si", 0.125, 0.3742, 0.0427], ["Si", 0.3742, 0.1248, 0.0402], ["Si", 0.1246, 0.8756, 0.0397], ["Si", 0.3761, 0.6217, 0.0437], ["Si", 0.6238, 0.3734, 0.0424], ["Si", 0.8768, 0.1112, 0.0447], ["Si", 0.6259, 0.873, 0.0415], ["Si", 0.88, 0.6256, 0.0398], ["Si", 0.0189, 0.22, 0.0053], ["Si", 0.2289, 0.0217, 0.9964], ["Si", 0.0285, 0.7262, 0.9959], ["Si", 0.2366, 0.5141, 0.0002], ["Si", 0.5209, 0.2291, 0.9976], ["Si", 0.733, 0.0145, 0.9987], ["Si", 0.5159, 0.7296, 0.0006], ["Si", 0.7281, 0.5193, 0.0007], ["O", 0.7944, 0.7844, 0.621], ["O", 0.2244, 0.6934, 0.5659], ["O", 0.8137, 0.2543, 0.8871], ["O", 0.0044, 0.8593, 0.8464], ["O", 0.3434, 0.1671, 0.711], ["O", 0.475, 0.0217, 0.7702], ["O", 0.0764, 0.0652, 0.7173], ["Ta", 0.0307, 0.6913, 0.762], ["O", 0.135, 0.8507, 0.7706], ["O", 0.7204, 0.2217, 0.4759], ["O", 0.3692, 0.209, 0.8491], ["O", 0.9435, 0.2923, 0.8185], ["Ta", 0.8421, 0.9035, 0.8175], ["Ta", 0.408, 0.0526, 0.829], ["O", 0.9181, 0.4471, 0.6527], ["O", 0.1345, 0.5697, 0.6477], ["O", 0.4443, 0.7279, 0.5269], ["Ta", 0.1406, 0.9174, 0.7027], ["O", 0.3166, 0.9167, 0.7093], ["O", 0.8684, 0.8798, 0.4392], ["O", 0.5538, 0.1582, 0.5559], ["O", 0.1474, 0.6326, 0.9913], ["Ta", 0.1008, 0.6352, 0.52], ["O", 0.6292, 0.1259, 0.9888], ["O", 0.1179, 0.0848, 0.8708], ["O", 0.7474, 0.0137, 0.5437], ["O", 0.2698, 0.3013, 0.5796], ["O", 0.7446, 0.2684, 0.7788], ["O", 0.1328, 0.137, 0.9819], ["O", 0.0446, 0.2895, 0.8967], ["Ta", 0.5776, 0.6672, 0.4983], ["Ta", 0.6565, 0.7208, 0.5963], ["Ta", 0.4371, 0.3854, 0.824], ["O", 0.7532, 0.0055, 0.7787], ["La", 0.7737, 0.4359, 0.7201], ["O", 0.5508, 0.854, 0.587], ["O", 0.2363, 0.3919, 0.6998], ["La", 0.2431, 0.1134, 0.619], ["O", 0.0203, 0.503, 0.9376], ["O", 0.6884, 0.6211, 0.7069], ["Ta", 0.3548, 0.8019, 0.5757], ["O", 0.997, 0.0626, 0.8035], ["Ta", 0.6444, 0.1033, 0.5117], ["O", 0.3658, 0.4219, 0.8773], ["Ta", 0.0754, 0.4901, 0.6973], ["O", 0.3027, 0.3785, 0.7825], ["La", 0.5162, 0.4829, 0.9269], ["O", 0.8873, 0.7959, 0.7743], ["O", 0.7645, 0.9766, 0.9513], ["O", 0.3744, 0.3737, 0.4426], ["Ta", 0.5871, 0.684, 0.8389], ["O", 0.2168, 0.708, 0.4777], ["Ta", 0.6372, 0.1331, 0.7723], ["O", 0.2797, 0.9523, 0.5638], ["Ta", 0.4574, 0.0173, 0.7034], ["O", 0.9273, 0.2729, 0.9696], ["O", 0.2461, 0.9413, 0.4754], ["Ta", 0.9068, 0.3906, 0.924], ["O", 0.6069, 0.1263, 0.7127], ["O", 0.5684, 0.6114, 0.6265], ["O", 0.9762, 0.7662, 0.9513], ["O", 0.4182, 0.8322, 0.4422], ["La", 0.1016, 0.2259, 0.7626], ["O", 0.3538, 0.7645, 0.6312], ["O", 0.6859, 0.7504, 0.4639], ["O", 0.4891, 0.5462, 0.8139], ["Ta", 0.9374, 0.3083, 0.618], ["Ta", 0.9621, 0.1649, 0.8593], ["O", 0.0059, 0.5709, 0.4728], ["La", 0.0225, 0.7424, 0.6196], ["O", 0.936, 0.5777, 0.726], ["O", 0.2492, 0.0747, 0.7949], ["O", 0.064, 0.2231, 0.6399], ["O", 0.869, 0.4802, 0.8711], ["O", 0.4679, 0.7581, 0.8703], ["Ta", 0.5685, 0.7262, 0.7231], ["O", 0.288, 0.9735, 0.9518], ["O", 0.5315, 0.5294, 0.4688], ["Ta", 0.3828, 0.3262, 0.7281], ["O", 0.4934, 0.401, 0.6937], ["Ta", 0.3591, 0.8532, 0.9109], ["O", 0.2289, 0.7517, 0.9065], ["O", 0.0166, 0.0345, 0.4743], ["O", 0.1618, 0.5939, 0.7352], ["O", 0.1773, 0.4773, 0.5245], ["O", 0.753, 0.5079, 0.7933], ["La", 0.0307, 0.6696, 0.8891], ["O", 0.8732, 0.3827, 0.445], ["O", 0.9949, 0.3379, 0.5618], ["O", 0.6442, 0.582, 0.8807], ["O", 0.7555, 0.4541, 0.9546], ["O", 0.5824, 0.753, 0.7806], ["La", 0.3619, 0.5555, 0.6532], ["O", 0.5507, 0.0072, 0.4741], ["La", 0.2531, 0.2599, 0.9137], ["O", 0.4565, 0.7761, 0.9557], ["O", 0.5029, 0.2778, 0.7744], ["O", 0.9913, 0.3495, 0.7224], ["O", 0.6834, 0.6339, 0.5432], ["O", 0.3004, 0.4468, 0.9603], ["Ta", 0.7751, 0.3843, 0.8305], ["O", 0.572, 0.8813, 0.6943], ["O", 0.4585, 0.0017, 0.8883], ["O", 0.9829, 0.6234, 0.5611], ["Ta", 0.1301, 0.9818, 0.5167], ["O", 0.4865, 0.2683, 0.9488], ["O", 0.1379, 0.9321, 0.6432], ["Ta", 0.1567, 0.3091, 0.5379], ["O", 0.4236, 0.6494, 0.7128], ["O", 0.6148, 0.6177, 0.9858], ["La", 0.658, 0.0988, 0.9046], ["O", 0.8388, 0.0362, 0.8633], ["O", 0.2073, 0.2461, 0.4824], ["La", 0.6545, 0.0546, 0.6141], ["O", 0.0325, 0.7845, 0.6988], ["O", 0.1181, 0.1253, 0.5517], ["O", 0.607, 0.352, 0.8497], ["O", 0.2931, 0.9143, 0.849], ["O", 0.7274, 0.8049, 0.8449], ["O", 0.0464, 0.6245, 0.8138], ["O", 0.7948, 0.2153, 0.6218], ["Ta", 0.1375, 0.9561, 0.8211], ["O", 0.5851, 0.1002, 0.8312], ["O", 0.0586, 0.8396, 0.5345], ["O", 0.4529, 0.0582, 0.6453]]}, "structure_after_r2scan": {"lattice_angstrom": [[10.88, 0.0, 0.0], [0.0, 10.88, 0.0], [0.0, 0.0, 31.682]], "sites_fractional": [["Si", 0.9719, 0.9858, 0.4275], ["Si", 0.2636, 0.2778, 0.4324], ["Si", 0.9715, 0.4966, 0.4298], ["Si", 0.266, 0.8089, 0.4405], ["Si", 0.4866, 0.9719, 0.4273], ["Si", 0.7732, 0.2835, 0.4302], ["Si", 0.4704, 0.4787, 0.4235], ["Si", 0.7658, 0.7849, 0.4205], ["Si", 0.1222, 0.3852, 0.3894], ["Si", 0.3676, 0.1234, 0.3914], ["Si", 0.1253, 0.8801, 0.3889], ["Si", 0.3595, 0.6367, 0.3897], ["Si", 0.6232, 0.3747, 0.3862], ["Si", 0.8732, 0.1356, 0.3874], ["Si", 0.6232, 0.8841, 0.3795], ["Si", 0.8697, 0.6288, 0.3844], ["Si", 0.0041, 0.2544, 0.3445], ["Si", 0.2486, 0.0018, 0.3444], ["Si", 0.0043, 0.7517, 0.3441], ["Si", 0.2513, 0.5033, 0.3443], ["Si", 0.4974, 0.2439, 0.345], ["Si", 0.7548, 0.0092, 0.3418], ["Si", 0.4954, 0.7439, 0.3433], ["Si", 0.7469, 0.4998, 0.3425], ["Si", 0.125, 0.125, 0.3005], ["Si", 0.375, 0.375, 0.3005], ["Si", 0.125, 0.625, 0.3005], ["Si", 0.375, 0.875, 0.3005], ["Si", 0.625, 0.125, 0.3005], ["Si", 0.875, 0.375, 0.3005], ["Si", 0.625, 0.625, 0.3005], ["Si", 0.875, 0.875, 0.3005], ["Si", 0.0, 0.0, 0.2576], ["Si", 0.25, 0.25, 0.2576], ["Si", 0.0, 0.5, 0.2576], ["Si", 0.25, 0.75, 0.2576], ["Si", 0.5, 0.0, 0.2576], ["Si", 0.75, 0.25, 0.2576], ["Si", 0.5, 0.5, 0.2576], ["Si", 0.75, 0.75, 0.2576], ["Si", 0.125, 0.375, 0.2146], ["Si", 0.375, 0.125, 0.2146], ["Si", 0.125, 0.875, 0.2146], ["Si", 0.375, 0.625, 0.2146], ["Si", 0.625, 0.375, 0.2146], ["Si", 0.875, 0.125, 0.2146], ["Si", 0.625, 0.875, 0.2146], ["Si", 0.875, 0.625, 0.2146], ["Si", 0.0, 0.25, 0.1717], ["Si", 0.25, 0.0, 0.1717], ["Si", 0.0, 0.75, 0.1717], ["Si", 0.25, 0.5, 0.1717], ["Si", 0.5, 0.25, 0.1717], ["Si", 0.75, 0.0, 0.1717], ["Si", 0.5, 0.75, 0.1717], ["Si", 0.75, 0.5, 0.1717], ["Si", 0.125, 0.125, 0.1288], ["Si", 0.375, 0.375, 0.1288], ["Si", 0.125, 0.625, 0.1288], ["Si", 0.375, 0.875, 0.1288], ["Si", 0.625, 0.125, 0.1288], ["Si", 0.875, 0.375, 0.1288], ["Si", 0.625, 0.625, 0.1288], ["Si", 0.875, 0.875, 0.1288], ["Si", 0.0037, 0.9923, 0.0868], ["Si", 0.2522, 0.2504, 0.0854], ["Si", 0.9976, 0.4989, 0.0855], ["Si", 0.2508, 0.7526, 0.0848], ["Si", 0.4985, 0.9991, 0.0848], ["Si", 0.7528, 0.2482, 0.0854], ["Si", 0.5008, 0.4979, 0.0866], ["Si", 0.7531, 0.7492, 0.0848], ["Si", 0.1249, 0.3745, 0.0434], ["Si", 0.3741, 0.1252, 0.0403], ["Si", 0.1246, 0.8753, 0.0396], ["Si", 0.376, 0.6211, 0.0441], ["Si", 0.6241, 0.3746, 0.0427], ["Si", 0.8764, 0.1112, 0.0454], ["Si", 0.6258, 0.874, 0.0422], ["Si", 0.8805, 0.6269, 0.0401], ["Si", 0.0187, 0.2205, 0.0065], ["Si", 0.2286, 0.0223, 0.9969], ["Si", 0.0292, 0.7255, 0.9961], ["Si", 0.2362, 0.5138, 0.001], ["Si", 0.5214, 0.2302, 0.9984], ["Si", 0.7326, 0.0152, 0.9998], ["Si", 0.5155, 0.7305, 0.002], ["Si", 0.7281, 0.5217, 0.0018], ["O", 0.807, 0.7847, 0.6204], ["O", 0.2402, 0.6889, 0.5621], ["O", 0.8136, 0.2572, 0.8882], ["O", 0.0066, 0.8599, 0.8463], ["O", 0.3514, 0.1743, 0.7085], ["O", 0.4775, 0.0288, 0.7702], ["O", 0.073, 0.0711, 0.7186], ["Ta", 0.037, 0.6998, 0.7611], ["O", 0.1384, 0.8574, 0.7701], ["O", 0.7235, 0.2283, 0.4758], ["O", 0.372, 0.2099, 0.8507], ["O", 0.9437, 0.2936, 0.8202], ["Ta", 0.8453, 0.9033, 0.8182], ["Ta", 0.4108, 0.0547, 0.8295], ["O", 0.9254, 0.4409, 0.6527], ["O", 0.1382, 0.572, 0.6472], ["O", 0.4609, 0.729, 0.5231], ["Ta", 0.1447, 0.9287, 0.7018], ["O", 0.321, 0.9275, 0.708], ["O", 0.8677, 0.881, 0.4386], ["O", 0.5654, 0.1594, 0.5567], ["O", 0.1491, 0.6332, 0.9913], ["Ta", 0.1098, 0.6347, 0.5177], ["O", 0.6301, 0.1277, 0.9891], ["O", 0.1185, 0.0832, 0.8715], ["O", 0.7492, 0.0094, 0.5405], ["O", 0.2848, 0.3026, 0.5755], ["O", 0.7458, 0.2749, 0.7801], ["O", 0.132, 0.1378, 0.9824], ["O", 0.0451, 0.2872, 0.8985], ["Ta", 0.5931, 0.6527, 0.4993], ["Ta", 0.6686, 0.7125, 0.5984], ["Ta", 0.4379, 0.3868, 0.8257], ["O", 0.7565, 0.0096, 0.78], ["La", 0.7776, 0.4428, 0.7225], ["O", 0.5632, 0.8441, 0.5868], ["O", 0.2365, 0.396, 0.7021], ["La", 0.2621, 0.1166, 0.615], ["O", 0.0246, 0.5021, 0.9382], ["O", 0.691, 0.628, 0.7115], ["Ta", 0.3677, 0.7996, 0.5726], ["O", 0.9984, 0.0652, 0.8049], ["Ta", 0.6476, 0.1067, 0.5101], ["O", 0.3648, 0.4243, 0.8785], ["Ta", 0.0781, 0.4945, 0.6972], ["O", 0.3027, 0.3788, 0.7843], ["La", 0.5142, 0.4851, 0.9289], ["O", 0.8898, 0.8011, 0.7734], ["O", 0.7637, 0.9772, 0.9522], ["O", 0.3762, 0.3742, 0.4418], ["Ta", 0.5894, 0.683, 0.8403], ["O", 0.217, 0.7113, 0.4753], ["Ta", 0.6407, 0.1365, 0.7737], ["O", 0.2926, 0.9489, 0.5612], ["Ta", 0.4653, 0.0248, 0.7025], ["O", 0.9264, 0.2731, 0.9708], ["O", 0.2435, 0.9426, 0.4718], ["Ta", 0.9079, 0.3918, 0.9257], ["O", 0.6128, 0.1327, 0.7141], ["O", 0.5769, 0.6124, 0.631], ["O", 0.9782, 0.7635, 0.9509], ["O", 0.4158, 0.8428, 0.4387], ["La", 0.1, 0.2308, 0.7639], ["O", 0.359, 0.7675, 0.6287], ["O", 0.6913, 0.7446, 0.4645], ["O", 0.4912, 0.5472, 0.8142], ["Ta", 0.9538, 0.3033, 0.6181], ["Ta", 0.9622, 0.165, 0.8608], ["O", 0.0065, 0.5748, 0.472], ["La", 0.036, 0.75, 0.6168], ["O", 0.9407, 0.587, 0.7242], ["O", 0.2513, 0.0782, 0.7956], ["O", 0.0867, 0.2283, 0.6403], ["O", 0.875, 0.4816, 0.8722], ["O", 0.4714, 0.7558, 0.8725], ["Ta", 0.5714, 0.7353, 0.7261], ["O", 0.2867, 0.9772, 0.9514], ["O", 0.5421, 0.5181, 0.4692], ["Ta", 0.3848, 0.3305, 0.7296], ["O", 0.4933, 0.4125, 0.6963], ["Ta", 0.3607, 0.8547, 0.9117], ["O", 0.2306, 0.7538, 0.9055], ["O", 0.0131, 0.0344, 0.4746], ["O", 0.166, 0.6018, 0.7338], ["O", 0.1843, 0.4763, 0.5204], ["O", 0.7555, 0.5136, 0.7959], ["La", 0.0322, 0.6692, 0.8892], ["O", 0.8736, 0.3881, 0.4442], ["O", 0.008, 0.3371, 0.562], ["O", 0.6457, 0.5774, 0.8811], ["O", 0.7582, 0.4579, 0.9554], ["O", 0.5773, 0.7627, 0.7836], ["La", 0.3661, 0.5649, 0.6563], ["O", 0.5459, 0.0189, 0.4726], ["La", 0.2542, 0.2607, 0.9163], ["O", 0.454, 0.7774, 0.9572], ["O", 0.5037, 0.2812, 0.7755], ["O", 0.9902, 0.3581, 0.725], ["O", 0.69, 0.6191, 0.5466], ["O", 0.2988, 0.4462, 0.9604], ["Ta", 0.7758, 0.3875, 0.8326], ["O", 0.579, 0.8875, 0.6959], ["O", 0.4617, 0.0004, 0.8887], ["O", 0.9951, 0.6257, 0.5608], ["Ta", 0.1348, 0.9825, 0.5143], ["O", 0.4872, 0.2691, 0.9491], ["O", 0.1433, 0.948, 0.6425], ["Ta", 0.1662, 0.3089, 0.5355], ["O", 0.4248, 0.6632, 0.7148], ["O", 0.6154, 0.6204, 0.9861], ["La", 0.6583, 0.0997, 0.9062], ["O", 0.8399, 0.0358, 0.8646], ["O", 0.2092, 0.2438, 0.4797], ["La", 0.67, 0.0476, 0.6108], ["O", 0.0424, 0.7924, 0.6967], ["O", 0.1317, 0.1259, 0.55], ["O", 0.6067, 0.353, 0.8506], ["O", 0.2958, 0.9159, 0.849], ["O", 0.7336, 0.8007, 0.8453], ["O", 0.0511, 0.6292, 0.8122], ["O", 0.8187, 0.1995, 0.6204], ["Ta", 0.1405, 0.9598, 0.822], ["O", 0.5872, 0.1026, 0.8321], ["O", 0.0682, 0.8405, 0.5347], ["O", 0.4677, 0.0608, 0.6441]]}, "definitions": "The barrier for holes is the channel's valence edge less the insulator's, and that for electrons is the insulator's conduction edge less the channel's. By our own rule, the glass's valence edge passes over one filled level for every 20 anions, which in oxides usually puts it 0.2 to 0.7 eV under the highest, and with nitrogen can put it further. Its conduction edge passes over up to as many empty levels that are spread over fewer than ten atoms.", "run_times": ["r²SCAN and HSE06 on the channel's crystal in our DFT code (8 atoms): 26 s on 16 vCPUs (Intel Xeon).", "melt, quench and vibrations of the glass with PET-MAD, 6 runs (96 atoms): 793 to 2,011 s each on 4 vCPUs (AMD EPYC, Intel Xeon).", "r²SCAN relaxation of the glass in our DFT code, 6 runs (96 atoms): 142 to 574 s each on 16 vCPUs (AMD EPYC, Intel Xeon).", "levels of the glass in our DFT code, once with HSE06 and twice with dielectric-dependent PBE0, 6 runs (96 atoms): 222 to 411 s each on 16 vCPUs (AMD EPYC, Intel Xeon).", "melt and quench of the insulator on the channel with PET-MAD, 10 runs (213 atoms): 1,100 to 1,289 s each on 16 vCPUs (AMD EPYC).", "r²SCAN relaxation of the stack in our DFT code, 10 runs (213 atoms): 117 to 407 s each on 16 vCPUs (AMD EPYC, Intel Xeon)."]}